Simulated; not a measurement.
{"formula": "Ca2NiPt2", "space_group": "Immm", "property": "electron–phonon coupling and superconductivity", "method": {"name": "Harmonic phonons and their coupling to the electrons by linear response in PBEsol, with spin–orbit coupling, and then the isotropic Eliashberg equations, with an assumed μ* of 0.13, the conventional value (arXiv:cond-mat/9604124), which we take at the phonons' root mean square energy", "program": "dft", "known_error": "In our tests on 11 heavy superconductors it gave 0.4 to 3.4 times the measured transition temperatures, and typically 0.8 times."}, "notes": ["The mesh of phonons stands for a supercell 12 Å wide. The electrons' smearing of 0.4 eV, with which the phonons were calculated, can hide a weak charge-density wave. For the sums over the Fermi surface, the phonons and their coupling were interpolated onto a much denser mesh.", "A transition temperature of zero means that none was found down to 0.1 K.", "It's in PBEsol since we don't run r²SCAN's linear response with spin–orbit coupling."], "caution": "Some of these results are doubtful; see the notes after them.", "values": {"electron_phonon_coupling_lambda": 0.12, "lambda_by_the_element_that_moves": {"Ca": 0.03, "Ni": 0.03, "Pt": 0.07}, "three_lowest_branches_share_of_lambda_percent": 36, "most_strongly_coupled_share_of_the_zone_that_gives_half_of_lambda_percent": 31, "superconducting_temperature_K": 0.0, "superconducting_temperature_at_other_mu_star_K": {"0.10": 0, "0.16": 0}, "superconducting_temperature_anisotropic_K": 0.0, "sommerfeld_coefficient_with_phonon_enhancement_mJ_per_K2_per_mol_of_formula_units": 5.0, "states_of_both_spins_at_fermi_level_per_eV_per_atom": 0.38, "plasma_energy_eV": 3.0, "root_mean_square_fermi_speed_1e6_m_per_s": 0.43, "coupling_weighted_logarithmic_mean_phonon_energy_meV": 13, "coupling_weighted_root_mean_square_phonon_energy_meV": 17, "lambda_times_mean_square_phonon_energy_meV2": 33, "phonon_energy_below_which_half_of_lambda_lies_meV": 12, "highest_phonon_energy_meV": 34}, "structure": {"cell": {"a": 4.241, "b": 5.418, "c": 8.665}, "sites": [["Ca", "4i", 0, 0, 0.3036], ["Ni", "2b", 0, 0.5, 0.5], ["Pt", "4g", 0, 0.251, 0]], "relaxed_in": "r²SCAN", "starting_structure": "a calculated one from the Open Quantum Materials Database"}, "ground_state": {"method": "r²SCAN", "program": "dft", "energy_above_hull_meV_per_atom": 12, "magnetic_order": "none"}, "notes_on_the_results": {"notes": ["The values aren't for the structure given, but for the one to which it relaxes again in PBEsol without spin–orbit coupling, where its volume is 2.0% smaller.", "The density of states is averaged over much less than 0.1 eV, and a mean over that range differs from it.", "With an eighth of the points on the mesh for the Fermi surface, λ comes out 1% higher. The full mesh's density of states is within 3% of the converged one. The phonons' own mesh wasn't refined. At q = (0, 0.5, 0.5) and q = (0.5, 0, 0.5) in the reciprocal axes of the cell that is given, where a distortion would double the primitive cell, the phonons are merely interpolated, so an instability there could be missed."]}, "run_times": {"this_property": ["PBEsol single point, 2 runs (5 atoms): 3 s (120 k-points) and 9 s (864 k-points) on 4 vCPUs (Intel Xeon).", "PBEsol relaxation (5 atoms, 432 k-points, 5 steps): 11 s on 4 vCPUs (Intel Xeon).", "PBEsol+SOC DFPT electron–phonon coupling with its ground state, Boltzmann resistivity and Eliashberg equations (5 atoms, 432 k-points, 16-point q-mesh, 8,192-point fine k- and q-mesh): 2.9 h on 60 vCPUs (Intel Xeon).", "Together these used 173 vCPU-hours."]}}